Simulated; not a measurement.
{"formula": "BeTe", "space_group": "F-43m", "property": "the electronic and static permittivities, Born charges and optical vibrations at Γ", "method": {"name": "the dielectric response, starting from the crystal as relaxed in HSE06", "program": "our DFT code", "run_in": "HSE06", "as_run": ["Our DFT code calculated the response to a field and the vibrations at Γ by perturbation theory in HSE06, for the relaxed crystal."], "by_quantity": ["birefringence: HSE06, of the electrons alone, at long wavelengths; in size", "refractive index: HSE06, of the electrons alone, at long wavelengths"], "in_general": "Perturbation theory gives the electronic permittivity and, except in most magnets, the Born charges. Where it can't take the ground state's functional, another stands in. Harmonic vibrations give the ions' part. Against measurements, r²SCAN's electronic permittivity was typically 5% off (HSE06's 2%), at worst 31% high or 66% low, and the top frequency 3%. Across 120 crystals, r²SCAN's static permittivity was typically 4% off below 20, and 21% above. Our DFT code gives the electrons' response and force constants. A repeat uses VASP. Our own scripts take slopes where runs give only forces or Berry phases, impose symmetry and sum rules, find the modes, and apply Gonze and Lee's formulas."}, "notes": ["Our DFT code calculated the response to a field and the vibrations at Γ by perturbation theory in HSE06, for the relaxed crystal."], "structure": {"cell": {"a": 5.634}, "sites": [["Be", "4a", 0, 0, 0], ["Te", "4c", 0.25, 0.25, 0.25]], "relaxed_in": "HSE06", "starting_structure": "a calculated one from the Materials Project"}, "values": {"electronic_permittivity": 6.81, "static_permittivity": 8.0, "refractive_index": 2.609, "birefringence": 0, "lowest_optical_vibration_at_Γ_in_cm⁻¹": 471, "highest_vibration_at_Γ_without_the_longitudinal_shift_in_cm⁻¹": 471, "highest_vibration_at_Γ_with_the_longitudinal_shift_in_cm⁻¹": 509}, "notes_on_the_results": {"notes": ["Electronic permittivity ε∞, with the ions held: 6.81. Well below the gap and above the vibrations, the mean gives a refractive index of 2.609.", "Born charges in e, as means over directions: Be +1.40, Te −1.40.", "Static permittivity, with the ions free and the cell held: 7.96. The ions' part comes from the vibration at 471 cm⁻¹, whose kinetic energy is 93% Be.", "Optical vibrations at Γ, without the longitudinal shift, in cm⁻¹: 471* (×3). Those marked * are infrared-active. With the field that a long polar wave brings, the highest frequency in any direction is 509 cm⁻¹."]}, "run_times": {"this_calculation": ["Our DFT code, HSE06 DFPT Γ-point phonons with their ground state (2 atoms, 6×6×6 k-mesh): 18 s on 16 vCPUs (Intel Xeon).", "Our DFT code, HSE06 single point (2 atoms, 4×4×4 k-mesh): 3 s on 16 vCPUs (AMD EPYC).", "Our DFT code, HSE06 DFPT permittivity and Born charges with their ground state (2 atoms, 4×4×4 k-mesh, 6×6×6 k-mesh for the field's response in a reduced basis, 3×3×3 k-mesh for the exact exchange in that response): 22 s on 16 vCPUs (AMD EPYC).", "Together these used 11 vCPU-minutes."]}}